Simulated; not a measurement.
{"series": "Guests making the same hops into vacancies of amorphous TiN, in which only the guest changes", "guest": "Bi", "host": "amorphous TiN", "what": "One Bi atom on a site of Ti, hopping into a vacancy of that site's element beside it. A real glass needn't diffuse by vacancies, which can close up, above all when it's warm.", "method": "Plane-wave PAW DFT in our DFT code, in neutral cells at the host's own lattice, with a Gaussian smearing of 0.1 eV and no vibrational terms. r²SCAN relaxed the atoms to about 0.025 eV/Å, and ran climbing-image elastic bands to 0.06, at the one k-point (¼, ¼, ¼) and without the program's default test that a top has only one unstable direction. Its energies are single points with a search for lower electronic states, on a shifted 2×2×2 mesh, with a smooth cutoff centred on 510 eV, and are extrapolated to no smearing. PBEsol and RPBE have the same structures, scaled to the host's volume in that functional, with no relaxation or search of their own, so a very low barrier can come out negative. They start from r²SCAN's state, or for a foreign guest from V to Ni afresh, with a moment on it.", "search": "The learned potential PET-MAD-S 1.6 tried 16 random vacancies, each with up to three of its nearest like atoms. 15 stayed open at both ends of a hop with a barrier, and each took its easiest such hop. r²SCAN ran 8 of them for the host's own atom, and these are among those that it confirmed. So they aren't a fair sample of all its sites, and probably favour that atom over a guest. A guest starts from that atom's band. The potential also relaxed three bowed paths for it, and r²SCAN ran the lowest that went another way, if that was about as low. Other neighbours' hops, and the vacancy's way back round the guest, weren't tried.", "definitions": "The substitution energy is that of exchanging a host atom for the guest, with both elements as reservoirs. It and the binding count from any lower state to which the host relaxed once its atom was put back (host_settled_by_eV). A vacancy's formation energy is against its own element too. The binding is positive where the guest makes the vacancy cheaper to form. The barrier is the path's top over its start. The activation over the host's own atom is the guest's barrier, less that atom's on the same hop and less the binding. An element's reference is its crystal, relaxed in each functional: rhombohedral Bi; hexagonal close-packed Ti. A rate is (kT/h) exp(−barrier/kT), with that prefactor assumed, for a guest that is already at the start. It ignores the hop back, and so is no rate of diffusion. Neighbours lie within 0.45 Å of the sum of the two covalent radii. Charges and volumes are Bader's, and are null where the program warned of unstable basins at or beside the guest, and for Be, whose charges proved erratic. Moments are Hirshfeld's, and in a host that is otherwise no magnet a small one on the cell alone may be an artefact. atoms_near lists those within 3.6 Å of the guest, by their x, y and z from it in Å. band is at the one k-point, and gives each image's distance of the guest from its start in Å, and its energy in eV. Of the other bands, an unfinished one was usually stopped as too high, so its top is no saddle, and one to no well ends under 0.05 eV below its top. band's_warnings are the program's own codes. estimated_change_at_a_relaxed_volume_eV comes from the pressures and the bulk modulus, and isn't included in any value.", "lab_check": "This sort of host hasn't been checked. In metallic glasses, changes between guests in the main method's mean activation over the host's own atom missed those in measured activation energies of diffusion by 105% of their size.", "known_errors": "Sites differ, and one guest's barriers in one host scatter by a median 60% of their mean. A missed path leaves a barrier too high. Twice as many bowed paths from another seed moved 48 barriers by a mean of 0.000 eV (0.0% of their mean size). Going from the one k-point to the mesh moved 1309 barriers of voids and vacancies by a mean of 0.05 eV (5% of their mean size), and a 3×3×3 mesh then moved 16 voids' barriers by a mean of 0.02 eV (1% of their mean size). VASP's r²SCAN, on the same structures, differed from 23 barriers by a mean of 0.005 eV (0.5% of their mean size). The test of a top's order left 13 voids' barriers unchanged, 12 of them in metallic glasses. Three more, in trial cells of nitrides, gave no comparison, as the repeat found a lower start. No larger cell was tried.", "the_host": {"cells": "2 periodic cells with no surface, chosen from four or five for a low energy and no strong Bragg peak, though so small a cell can be partly ordered or demixed. Learned potentials quenched them from the melt (PET-MAD-S 1.6 at about 700 and 2000 K/ps), with springs to keep hot anions from pairing. The learned PET-MAD-S 1.6 annealed each briefly and kept whichever of 340 or more local disturbances, swaps of unlike atoms among them, lowered it, and r²SCAN relaxed it to about zero stress. Such a glass can still settle further, and a deposited film can be more porous, less pure or crystalline.", "atoms_in_a_cell": {"N": 60, "Ti": 60}, "in_r²SCAN_without_spin": {"density_g_cm3": 4.77, "one_cell's_rough_bulk_modulus_GPa": 200, "states_at_the_Fermi_level_per_eV_and_atom": 0.4, "mean_Bader_charges_e": {"N": -1.73, "Ti": 1.73}}}, "over_the_hops": {"on_Ti_sites": {"substitution_energy_eV": {"count": 4, "mean": {"r²SCAN": 5.95, "PBEsol": 5.76, "RPBE": 5.47}, "r²SCAN's_range": [5.25, 6.78], "r²SCAN's_standard_error": 0.4, "methods'_agreement_beyond_0.05_eV": {"on_each_member's_sign": {"agree": 4, "disagree": 0}, "on_each_pair's_order": {"agree": 5, "disagree": 0, "too_close_to_tell": 1}}}, "binding_to_the_vacancy_eV": {"count": 1, "mean": {"r²SCAN": 0.88, "PBEsol": 0.91, "RPBE": 0.9}, "methods'_agreement_beyond_0.05_eV": {"on_each_member's_sign": {"agree": 1, "disagree": 0}}}, "barrier_eV": {"count": 2, "mean": {"r²SCAN": 0.33, "PBEsol": 0.26, "RPBE": 0.31}, "r²SCAN's_range": [0.09, 0.58], "r²SCAN's_standard_error": 0.24, "methods'_agreement_beyond_0.05_eV": {"on_each_member's_sign": {"agree": 2, "disagree": 0}, "on_each_pair's_order": {"agree": 1, "disagree": 0}}}, "activation_over_the_host's_own_atom_eV": {"count": 1, "mean": {"r²SCAN": -1.84, "PBEsol": -1.95, "RPBE": -1.57}, "methods'_agreement_beyond_0.05_eV": {"on_each_member's_sign": {"agree": 1, "disagree": 0}}}}}, "hops": [{"hop": 1, "cell": 1, "between_sites_of": "Ti", "no_barrier": "The guest hardly rests at its start, as its path rises by under 0.05 eV, on the band or in the single points.", "no_binding": "The guest's places with and without the vacancy are 1.0 Å apart, so the difference between two sites might count as binding.", "doubts": ["At the start, the guest lies over 1 Å from its place in the hop of the host's own atom."], "substitution_energy_eV": {"r²SCAN": 6.49, "PBEsol": 6.0, "RPBE": 5.82}, "barrier_of_the_host's_own_atom_eV": {"r²SCAN": 0.94, "PBEsol": 0.95, "RPBE": 0.81}, "in_r²SCAN": {"with_no_vacancy": {"distance_from_the_site_Å": 0.5, "neighbours": {"N": {"count": 4, "shortest_Å": 2.25, "mean_Å": 2.45}, "Ti": {"count": 8, "shortest_Å": 2.73, "mean_Å": 3.05}}, "charge_e": 0.68, "volume_Å³": 20.8, "moment_μB": 0.0}, "at_the_start": {"neighbours": {"N": {"count": 3, "shortest_Å": 2.35, "mean_Å": 2.43}, "Ti": {"count": 7, "shortest_Å": 2.78, "mean_Å": 3.12}}, "charge_e": 0.95, "volume_Å³": 21.6, "moment_μB": 0.0, "atoms_near": "N 0.74 -1.49 -1.66; N 0.97 -1.55 1.54; N -1.36 2.08 -0.53; N -0.80 0.63 2.46; N 2.67 0.24 -0.23; Ti -2.49 0.90 0.85; Ti -0.29 2.46 1.42; N -2.75 -0.99 0.08; Ti 2.37 -1.78 -0.11; Ti 1.89 0.12 -2.32; Ti -0.19 -1.17 3.13; Ti -0.03 3.06 -1.50; N 1.62 2.09 -2.16; Ti 2.57 2.36 -0.01; N -1.15 -3.31 0.31"}}}, {"hop": 2, "cell": 1, "between_sites_of": "Ti", "doubts": ["Some of these results are doubtful; see the notes after them."], "barrier_eV": {"r²SCAN": 0.09, "PBEsol": 0.1, "RPBE": 0.13}, "end_over_start_eV": {"r²SCAN": 0.04, "PBEsol": -0.05, "RPBE": 0.09}, "substitution_energy_eV": {"r²SCAN": 5.29, "PBEsol": 5.33, "RPBE": 4.88}, "binding_to_the_vacancy_eV": {"r²SCAN": 0.88, "PBEsol": 0.91, "RPBE": 0.9}, "activation_over_the_host's_own_atom_eV": {"r²SCAN": -1.84, "PBEsol": -1.95, "RPBE": -1.57}, "barrier_of_the_host's_own_atom_eV": {"r²SCAN": 1.05, "PBEsol": 1.15, "RPBE": 0.8}, "vacancy's_formation_energy_with_no_guest_eV": {"r²SCAN": 2.95, "PBEsol": 3.41, "RPBE": 2.58}, "log10_of_the_hop's_rate_per_s": {"100 °C": {"r²SCAN": 11.6, "PBEsol": 11.5, "RPBE": 11.1, "spread": 0.5}, "400 °C": {"r²SCAN": 12.5, "PBEsol": 12.4, "RPBE": 12.1, "spread": 0.4}}, "in_r²SCAN": {"with_no_vacancy": {"distance_from_the_site_Å": 0.6, "neighbours": {"N": {"count": 2, "shortest_Å": 2.34, "mean_Å": 2.39}, "Ti": {"count": 9, "shortest_Å": 2.82, "mean_Å": 3.08}}, "charge_e": 0.07, "volume_Å³": 24.1, "moment_μB": 0.0}, "at_the_start": {"neighbours": {"N": {"count": 1, "shortest_Å": 2.26, "mean_Å": 2.26}, "Ti": {"count": 9, "shortest_Å": 2.94, "mean_Å": 3.2}}, "charge_e": 0.17, "volume_Å³": 27.1, "moment_μB": 0.0, "cell's_moment_μB": 0.5, "atoms_near": "N 1.01 1.03 -1.74; N -0.54 -1.96 -1.84; N 0.39 -2.25 1.56; N -2.20 1.34 1.10; Ti 2.26 1.38 1.27; Ti -0.96 1.01 2.65; Ti 0.11 -0.20 -2.99; Ti 2.72 0.04 -1.33; Ti 2.24 -2.05 0.67; N -2.49 -1.88 0.63; Ti 1.65 2.74 -1.03; Ti -0.79 -3.29 -0.11; N 1.24 1.02 3.03; Ti -1.50 -2.11 2.29; Ti -3.31 -0.14 1.21; N 3.48 -0.45 0.51"}, "at_the_top": {"neighbours": {"N": {"count": 2, "shortest_Å": 2.24, "mean_Å": 2.39}, "Ti": {"count": 6, "shortest_Å": 2.98, "mean_Å": 3.13}}, "charge_e": 0.21, "volume_Å³": 28.5, "moment_μB": 0.0, "atoms_near": "N 1.35 0.62 -1.67; N -1.95 0.99 1.29; N -0.23 -2.31 -1.67; Ti -0.69 0.66 2.82; Ti 2.47 0.99 1.37; Ti 0.42 -0.61 -2.91; Ti 1.90 2.34 -0.91; N 0.64 -2.62 1.69; N -2.25 -2.22 0.75; Ti 3.00 -0.36 -1.23; Ti -3.07 -0.50 1.34; N -1.37 0.58 -3.21; N 1.50 0.64 3.15; Ti 2.46 -2.43 0.82"}, "moving_most_across_the_top": "the guest", "at_the_end": {"neighbours": {"N": {"count": 2, "shortest_Å": 2.23, "mean_Å": 2.33}, "Ti": {"count": 9, "shortest_Å": 2.82, "mean_Å": 3.24}}, "charge_e": 0.57, "volume_Å³": 25.4, "moment_μB": 0.0}, "jump_Å": 2.2, "neighbours_left_behind": 6, "other_atoms_that_moved_over_1_Å": [], "band": [[0.0, 0.0], [0.2, 0.03], [0.5, 0.06], [0.8, -0.04], [1.4, -0.24], [1.4, -0.23], [1.9, 0.03], [2.2, -0.01]], "band's_warnings": ["neb_end_point"], "other_bands'_tops_eV": ["0.06"], "moved_with_spin": false, "rise_in_the_cell's_pressure_from_start_to_top_GPa": -0.15, "estimated_change_at_a_relaxed_volume_eV": {"barrier": 0.02}}, "notes_on_the_results": {"doubts": ["At the start, a host atom lies over 1 Å from its place in the hop of the host's own atom."]}}, {"hop": 3, "cell": 2, "between_sites_of": "Ti", "no_binding": "The guest's places with and without the vacancy are 1.4 Å apart, so the difference between two sites might count as binding.", "doubts": ["At the start, the guest lies over 1 Å from its place in the hop of the host's own atom."], "barrier_eV": {"r²SCAN": 0.58, "PBEsol": 0.42, "RPBE": 0.48}, "end_over_start_eV": {"r²SCAN": 0.24, "PBEsol": 0.09, "RPBE": 0.14}, "substitution_energy_eV": {"r²SCAN": 6.78, "PBEsol": 6.85, "RPBE": 6.24}, "barrier_of_the_host's_own_atom_eV": {"r²SCAN": 2.2, "PBEsol": 2.25, "RPBE": 1.92}, "vacancy's_formation_energy_with_no_guest_eV": {"r²SCAN": 2.98, "PBEsol": 3.53, "RPBE": 2.64}, "log10_of_the_hop's_rate_per_s": {"100 °C": {"r²SCAN": 5.1, "PBEsol": 7.2, "RPBE": 6.4, "spread": 2.1}, "400 °C": {"r²SCAN": 8.8, "PBEsol": 10.0, "RPBE": 9.6, "spread": 1.2}}, "in_r²SCAN": {"with_no_vacancy": {"distance_from_the_site_Å": 0.2, "neighbours": {"N": {"count": 4, "shortest_Å": 2.19, "mean_Å": 2.43}, "Ti": {"count": 9, "shortest_Å": 2.91, "mean_Å": 3.11}}, "charge_e": 0.61, "volume_Å³": 21.6, "moment_μB": 0.0}, "at_the_start": {"neighbours": {"N": {"count": 3, "shortest_Å": 2.33, "mean_Å": 2.51}, "Ti": {"count": 6, "shortest_Å": 2.82, "mean_Å": 3.06}}, "charge_e": 0.28, "volume_Å³": 26.0, "moment_μB": 0.0, "atoms_near": "N 0.97 -2.11 -0.18; N -0.14 2.31 1.09; N -1.84 -1.59 -1.00; Ti 0.77 2.62 -0.68; Ti 1.32 1.42 2.18; Ti -1.98 1.87 1.05; Ti 2.65 -1.41 0.47; N 2.17 1.44 -1.74; Ti -3.15 -0.62 -0.03; N 0.78 -0.26 3.12; N -0.24 0.38 -3.23; N -2.75 0.21 1.85; Ti -0.67 -3.24 -0.87; Ti -1.22 0.07 3.33; Ti 3.26 1.41 0.07"}, "at_the_top": {"neighbours": {"N": {"count": 3, "shortest_Å": 2.22, "mean_Å": 2.4}, "Ti": {"count": 8, "shortest_Å": 2.99, "mean_Å": 3.18}}, "charge_e": 1.02, "volume_Å³": 22.3, "moment_μB": 0.0, "atoms_near": "N 1.44 -1.34 -1.02; N -1.54 -0.77 -1.68; N 1.04 0.58 2.28; N -1.21 -1.12 2.17; N -2.31 1.04 1.08; N 0.25 2.85 0.35; Ti -0.30 -2.48 -1.64; Ti -2.92 0.21 -0.78; Ti -0.92 0.99 2.78; Ti 3.07 -0.60 -0.30; Ti -1.63 2.71 0.25; Ti 1.72 2.31 1.50; Ti 1.50 -2.91 0.39; Ti -1.06 -3.04 1.30; Ti 0.35 -1.26 3.33"}, "moving_most_across_the_top": "the guest", "at_the_end": {"neighbours": {"N": {"count": 5, "shortest_Å": 2.23, "mean_Å": 2.43}, "Ti": {"count": 9, "shortest_Å": 2.94, "mean_Å": 3.17}}, "charge_e": 1.28, "volume_Å³": 18.7, "moment_μB": 0.0}, "jump_Å": 1.46, "neighbours_left_behind": 1, "other_atoms_that_moved_over_1_Å": ["N 1.0"], "band": [[0.0, 0.0], [0.2, 0.07], [0.5, 0.26], [0.8, 0.53], [1.1, 0.61], [1.3, 0.5], [1.4, 0.32], [1.5, 0.28]], "moved_with_spin": false, "rise_in_the_cell's_pressure_from_start_to_top_GPa": -0.34, "estimated_change_at_a_relaxed_volume_eV": {"barrier": 0.04}}, "notes_on_the_results": {"doubts": ["At the end, a host atom lies over 1 Å from its place in the hop of the host's own atom."]}}, {"hop": 4, "cell": 2, "between_sites_of": "Ti", "no_barrier": "From both sites the guest relaxed to within 1 Å of one place, so it makes no hop between them.", "no_binding": "The guest's places with and without the vacancy are 3.1 Å apart, so the difference between two sites would count as binding.", "doubts": ["At the start, the guest lies over 1 Å from its place in the hop of the host's own atom."], "substitution_energy_eV": {"r²SCAN": 5.25, "PBEsol": 4.86, "RPBE": 4.92}, "barrier_of_the_host's_own_atom_eV": {"r²SCAN": 1.16, "PBEsol": 1.21, "RPBE": 1.05}, "vacancy's_formation_energy_with_no_guest_eV": {"r²SCAN": 2.35, "PBEsol": 2.69, "RPBE": 1.91}, "host_settled_by_eV": {"r²SCAN": 0.24}, "in_r²SCAN": {"with_no_vacancy": {"distance_from_the_site_Å": 0.7, "neighbours": {"N": {"count": 3, "shortest_Å": 2.37, "mean_Å": 2.46}, "Ti": {"count": 9, "shortest_Å": 2.72, "mean_Å": 3.15}}, "charge_e": 0.67, "volume_Å³": 23.0, "moment_μB": 0.0}, "at_the_start": {"neighbours": {"N": {"count": 3, "shortest_Å": 2.21, "mean_Å": 2.26}, "Ti": {"count": 7, "shortest_Å": 2.81, "mean_Å": 3.15}}, "charge_e": 0.74, "volume_Å³": 22.2, "moment_μB": 0.0, "atoms_near": "N 0.92 -2.00 -0.24; N 0.76 1.20 1.71; N -0.86 -0.80 -2.03; N -0.91 2.51 -0.68; Ti -1.40 -2.38 0.54; Ti 0.96 2.31 -1.48; Ti -0.52 2.71 1.27; N 1.84 0.68 -2.33; Ti -2.81 1.64 -0.10; Ti -2.64 -0.11 1.93; Ti 0.25 -2.47 -2.15; N 3.30 -0.51 0.52; Ti -0.23 0.37 -3.48; Ti 3.32 0.75 -1.03; Ti 0.44 0.66 3.48"}}}], "run_times": ["r²SCAN relaxations and elastic bands in our DFT code, for a hop into a vacancy, 4 runs (119 atoms): 20 to 43 s each on one H200.", "searches for lower electronic states, and single points in r²SCAN, PBEsol and RPBE, in our DFT code, 6 runs (119 to 120 atoms): 33 to 145 s each on one H200.", "a search for paths on the learned potential PET-MAD-S 1.6, 4 runs (119 atoms): 733 to 875 s each on 4 vCPUs (AMD EPYC, Intel Xeon).", "r²SCAN relaxations and elastic bands in our DFT code, for a hop into a vacancy, 4 runs (119 atoms): 16 to 64 s each on one H100.", "searches for lower electronic states, and single points in r²SCAN, PBEsol and RPBE, in our DFT code, 9 runs (119 to 120 atoms): 35 to 140 s each on one H100.", "r²SCAN relaxations in our DFT code, of a guest on the host's site, 4 runs (120 atoms): 238 to 491 s each on 8 vCPUs (Intel Xeon).", "r²SCAN relaxation of an element's crystal in our DFT code, 2 runs (2 atoms): 12 to 18 s each on 8 vCPUs (AMD EPYC).", "PBEsol relaxation of an element's crystal in our DFT code, 2 runs (2 atoms): 8 to 12 s each on 8 vCPUs (AMD EPYC).", "RPBE relaxation of an element's crystal in our DFT code, 2 runs (2 atoms): 8 to 13 s each on 8 vCPUs (AMD EPYC)."]}